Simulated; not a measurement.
{"formula": "SrPd6As4", "space_group": "P-6m2", "property": "relaxed structure and formation energy", "method": {"name": "r²SCAN", "program": "dft", "known_error": "On compounds other than oxides and halides in our tests, it missed measured formation enthalpies by 0.06 eV per atom and volumes by 1.6% on average. Its competing phases and elements may have used any of our builds. Put on one zero, their energies agreed within 0.13 meV per atom in nine of ten, but about one magnetic run in fifty ended in another state."}, "notes": ["A learned potential took the relaxation's first steps, and DFT finished it. No distortion of lower symmetry was looked for, except any that an order of spins or orbitals brings, so the crystal may be unstable against one.", "The hull is built from a list of measured and predicted phases of these elements, in the same method. Most of those were relaxed by a learned potential and then loosely by DFT, which in a few left the potential's cell as it was.", "In our tests the cohesive energies of 22 transition metals missed by 0.4 eV per atom on average, and a compound carries its elements' errors in proportion.", "The states at the Fermi level are averaged over about 0.1 eV.", "A label such as Pd1 counts that element's sites, in the structure's order.", "The formation energy is relative to fcc Sr (ferromagnetic in r²SCAN, unlike the real metal; the moments lower that metal by about 8 meV per Sr atom), fcc Pd (ferromagnetic in r²SCAN, unlike the real metal; the moments lower that metal by about 10 meV per Pd atom) and black As (not its usual form).", "Our list of phases has no other structure of this formula, so none was compared."], "values": {"formation_energy_eV_per_atom": -0.549, "energy_above_hull_meV_per_atom": 50, "cohesive_energy_eV_per_atom": 3.99, "band_gap_eV": 0.0, "states_at_fermi_level_per_eV_per_atom": 0.53, "unenhanced_sommerfeld_coefficient_mJ_per_K2_per_mol_of_atoms": 1.26, "density_g_per_cm3": 8.96, "volume_Å3_per_atom": 17.28, "magnetic_order": "none", "dimensions_of_bonding": 3, "is_polar": false, "nearest_neighbours_Å": {"Pd–As": 2.49, "Sr–As": 3.15}, "neighbours": {"Sr": "6 As at 3.15 Å [SrAs₆ trigonal prism]", "Pd1": "5 As (1 at 2.60 and 4 at 2.68 Å) and 6 Pd (2 at 2.86 and 4 at 3.05 Å)", "Pd2": "4 As (2 at 2.49 and 2 at 2.63 Å) and 6 Pd (2 at 2.92 and 4 at 3.05 Å) [PdAs₄ tetrahedron, angles 100 to 114°]", "As1": "9 Pd (3 at 2.60 and 6 at 2.63 Å)", "As2": "6 Pd (2 at 2.49 and 4 at 2.68 Å) and 2 Sr at 3.15 Å"}, "shortest_distances_of_other_pairs_Å": {"Sr–Pd": 3.27}, "lowest_mixture_of_other_formulas": [{"formula": "Sr2Pd12As7", "space_group": "P-3", "share_of_atoms": 0.881, "formation_energy_eV_per_atom": -0.612, "structure_is_from": "Alexandria"}, {"formula": "SrPd4As6", "space_group": "C2/c", "share_of_atoms": 0.077, "formation_energy_eV_per_atom": -0.581, "structure_is_by_analogy": true}, {"formula": "PdAs2", "space_group": "Pa-3", "share_of_atoms": 0.042, "formation_energy_eV_per_atom": -0.345, "structure_is_from": "the Materials Project"}], "energy_above_that_mixture_meV_per_atom": 50}, "structure": {"cell": {"a": 7.365, "c": 4.047}, "sites": [["Sr", "1a", 0, 0, 0], ["Pd", "3j", 0.5373, 0.4627, 0], ["Pd", "3k", 0.2012, 0.7988, 0.5], ["As", "1c", "1/3", "2/3", 0], ["As", "3k", 0.8113, 0.1887, 0.5]], "relaxed_in": "r²SCAN", "before_relaxation": {"source": "a calculated one from the Alexandria database", "space_group": "P-6m2", "cell": {"a": 7.415, "c": 4.089}, "sites": [["Sr", "1a", 0, 0, 0], ["Pd", "3j", 0.5358, 0.4642, 0], ["Pd", "3k", 0.2005, 0.7995, 0.5], ["As", "1c", "1/3", "2/3", 0], ["As", "3k", 0.8098, 0.1902, 0.5]]}}, "notes_on_the_results": {"notes": ["Through its 6 As, Sr shares faces with 2 Sr, edges with 12 Pd, and corners with 12 Pd. Through its 5 As, Pd1 shares edges with 2 Sr and 8 Pd, and corners with 4 Sr and 12 Pd (Pd–As–Pd 120 to 135°). Through its 4 As, Pd2 shares edges with 2 Sr and 6 Pd, and corners with 14 Pd (Pd–As–Pd 100 to 143°).", "The relaxed crystal is itself among the listed phases, one from Alexandria.", "No lower state came from starting with parallel spins."]}, "run_times": {"relaxation_and_ground_state": ["The learned potential PET-MAD, first guess at the structure, which DFT may not use (11 atoms): 12 s on 4 vCPUs (Intel Xeon).", "r²SCAN single point, 5 runs (11 atoms): from 7 s (225 k-points, light settings) to 32 s (588 k-points) on 4 vCPUs, summing to 1.7 min.", "r²SCAN relaxation, 2 runs (11 atoms): 22 s (225 k-points, 5 steps) and 46 s (588 k-points, 4 steps) on 4 vCPUs.", "r²SCAN single point with band energies (11 atoms, 270 k-points, bands at 120 k-points): 57 s on 4 vCPUs (Intel Xeon 6975P-C).", "Together these used 16 vCPU-minutes."]}}